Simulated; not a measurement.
{"formula": "ZnTe", "space_group": "F-43m", "property": "the electronic and static permittivities, Born charges and optical vibrations at Γ", "method": {"name": "the dielectric response, starting from the crystal as relaxed in revPBE+D3", "program": "our DFT code", "run_in": "revPBE+D3", "as_run": ["Our DFT code calculated the response to a field and the vibrations at Γ by perturbation theory in revPBE+D3, for the relaxed crystal. The k-mesh may be coarse for the vibrations. It wasn't refined further, since a small error in their forces would change the static permittivity by under 4%."], "by_quantity": ["birefringence: revPBE+D3, of the electrons alone, at long wavelengths; in size", "refractive index: revPBE+D3, of the electrons alone, at long wavelengths"], "in_general": "Perturbation theory gives the electronic permittivity and, except in most magnets, the Born charges. Where it can't take the ground state's functional, another stands in. Harmonic vibrations give the ions' part. Against measurements, r²SCAN's electronic permittivity was typically 5% off (HSE06's 2%), at worst 31% high or 66% low, and the top frequency 3%. Across 120 crystals, r²SCAN's static permittivity was typically 4% off below 20, and 21% above. Our DFT code gives the electrons' response and force constants. A repeat uses VASP. Our own scripts take slopes where runs give only forces or Berry phases, impose symmetry and sum rules, find the modes, and apply Gonze and Lee's formulas.", "caveats": ["In our tests r²SCAN's ε∞ was 7% above measurement in GaAs, but 29% in Cu₂O, whose band edge has d states."]}, "notes": ["Our DFT code calculated the response to a field and the vibrations at Γ by perturbation theory in revPBE+D3, for the relaxed crystal. The k-mesh may be coarse for the vibrations. It wasn't refined further, since a small error in their forces would change the static permittivity by under 4%."], "caution": "Some of these results are doubtful; see the notes after them.", "values": {"electronic_permittivity": 8.63, "static_permittivity": 10.9, "refractive_index": 2.938, "birefringence": 0, "lowest_optical_vibration_at_Γ_in_cm⁻¹": 187, "highest_vibration_at_Γ_without_the_longitudinal_shift_in_cm⁻¹": 187, "highest_vibration_at_Γ_with_the_longitudinal_shift_in_cm⁻¹": 210}, "structure": {"cell": {"a": 6.054}, "sites": [["Zn", "4a", 0, 0, 0], ["Te", "4c", 0.25, 0.25, 0.25]], "relaxed_in": "revPBE+D3", "starting_structure": "a measured one from the Crystallography Open Database"}, "notes_on_the_results": {"notes": ["Electronic permittivity ε∞, with the ions held: 8.63. Well below the gap and above the vibrations, the mean gives a refractive index of 2.938. In revPBE+D3, whose gaps are usually too narrow, the least direct gap is only 1.46 eV, so the index and the figures that follow from it may be too large. In our tests r²SCAN's ε∞ was 7% above measurement in GaAs, but 29% in Cu₂O, whose band edge has d states.", "Born charges in e, as means over directions: Zn +1.96, Te −1.96.", "Static permittivity, with the ions free and the cell held: 10.9. The ions' part comes from the vibration at 187 cm⁻¹, whose kinetic energy is 66% Zn and 34% Te.", "Optical vibrations at Γ, without the longitudinal shift, in cm⁻¹: 187* (×3). Those marked * are infrared-active. With the field that a long polar wave brings, the highest frequency in any direction is 210 cm⁻¹."], "on_the_method": {"caveats": ["In revPBE+D3, whose gaps are usually too narrow, the least direct gap is only 1.46 eV, so the index and the figures that follow from it may be too large."]}}, "run_times": {"this_calculation": ["Our DFT code, revPBE+D3 DFPT Γ-point phonons, permittivity and Born charges with their ground state (2 atoms, 432 k-points, 1,536-point non-uniform k-mesh for the field's response in a reduced basis): 3.1 min on 4 vCPUs (Intel Xeon)."]}}